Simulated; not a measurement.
{"formula": "K2EuF5", "space_group": "Pnma", "property": "orbital make-up of the electronic states", "method": {"name": "r²SCAN, with Löwdin's projections of the states", "program": "our DFT code", "known_error": "In our tests on 61 crystals, our DFT code and VASP agreed within 0.05 eV on a centre and 1 point on a share nine times in ten, but another choice of orbitals often changes a share by 10 to 60% of itself, and typically moves a centre by 0.1 eV, or by 0.3 for an early metal's d and 0.7 for a metal's p."}, "notes": ["Our DFT code projects the states on free atoms' orbitals, made orthogonal by Löwdin's method, and our own script averages over energy, so counts and shares are approximate.", "A shell's centre is the mean energy of the middle 80% of its filled states, over all its element's atoms, and its marks are the means around their 10% and 90% points. Its count includes its share of the bonds, so a formally empty shell has one too.", "What a shell has below the lowest energy that is counted, as in the 2s bands of N, O and F, is left out, so its count can be short.", "Energies are from the valence-band top, and states are counted down to −12 eV, or −17 for K 3p. A shell may have gaps between its marks, so its centre is a mean and needn't be a level. Weight in a distant band can pull a mark far out, and the centre too.", "The shares of the highest filled and the lowest empty state are means over any states that are degenerate with them. Those within 0.3 eV can differ, since a flatter band nearby can outweigh that state.", "The rest of the states lies in shells that aren't named, such as most elements' outer s, or in no orbital, as between the atoms. Most metals' empty p shells aren't projected on, so their neighbours' counts and shares take in part of that weight.", "The d shell of Eu is wide enough to take in part of the neighbours' states, so its weight in the filled states can be too high.", "These states are calculated without spin–orbit coupling, which would split Eu 4f.", "The remaining notes are on the crystal's structure and ground state.", "r²SCAN puts Eu's filled 4f levels too high, which narrows the gap of a compound of divalent Eu or closes it, and its volume can be 5% too small. It also binds trivalent Eu too weakly, by about 0.6 eV for each Eu atom beyond its usual error, in our test against measurement.", "Beside the open 4f shell of trivalent Ce, Eu or Yb, the gap in r²SCAN usually opens at the 4f levels, and was 4 to 8 times too narrow in our tests on five oxides.", "r²SCAN can choose the wrong magnetic order, or give one to a crystal that really has none."], "caution": "The crystal's structure or ground state is in some doubt; see the notes after the results.", "values": {"filled_shells": {"K 3p": {"electrons_per_atom": 6.0, "centre_eV": -10.67, "lower_mark_eV": -10.8, "upper_mark_eV": -10.5}, "Eu 5d": {"electrons_per_atom": 1.0, "centre_eV": -3.19, "lower_mark_eV": -4.2, "upper_mark_eV": -2.3}, "Eu 4f": {"electrons_per_atom": 6.1, "centre_eV": -0.57, "lower_mark_eV": -1.8, "upper_mark_eV": 0.0}, "F 2p": {"electrons_per_atom": 5.6, "centre_eV": -2.38, "lower_mark_eV": -3.4, "upper_mark_eV": -1.6}}, "shares_within_0.3_eV_of_the_valence_band_top_percent": {"Eu 4f": 91, "F 2p": 7, "the rest": 1}, "shares_within_0.3_eV_of_the_conduction_band_bottom_percent": {"Eu 4f": 91, "F 2p": 8, "the rest": 1}, "shares_of_the_highest_filled_state_percent": {"Eu 4f": 89, "F 2p": 10, "the rest": 1}, "shares_of_the_lowest_empty_state_percent": {"Eu 4f": 91, "F 2p": 7, "the rest": 1}}, "structure": {"cell": {"a": 10.778, "b": 7.416, "c": 6.568}, "sites": [["K", "8d", 0.1708, 0.0033, 0.0325], ["Eu", "4c", 0.0021, 0.25, 0.5622], ["F", "4c", 0.0103, 0.25, 0.9039], ["F", "4c", 0.1707, 0.25, 0.3644], ["F", "4c", 0.3031, 0.25, 0.8338], ["F", "8d", 0.0819, 0.5318, 0.6479]], "relaxed_in": "r²SCAN", "starting_structure": "a calculated one from the Materials Project"}, "ground_state": {"method": "r²SCAN", "program": "our DFT code", "energy_above_hull_meV_per_atom": 0, "magnetic_order": "antiferromagnetic", "kind_of_order_is_decided_in_this_method": false}, "notes_on_the_results": {"notes": ["The highest energy at which K 3p holds most of the states is −10.42 eV, and the next band begins 6.55 eV above that.", "The remaining notes are on the crystal's structure and ground state.", "Its Eu has a moment of about 6 μB, which marks it as trivalent, or nearly so. The real trivalent ion has no moment in its ground state, since its orbital moment, which is left out here, cancels its spin. r²SCAN also puts its one empty majority-spin 4f level at or just above the Fermi level, which closes any real gap or makes it far too narrow.", "The magnetic order is undecided, since the lowest states are too close to rank with confidence."]}, "run_times": {"this_property": ["Our DFT code, r²SCAN single point with density of states (32 atoms, 48 k-points, 432-point k-mesh for the density of states, spin-polarised): 8.2 min on 16 vCPUs (Intel Xeon)."]}}